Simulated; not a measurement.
{"formula": "TeO2", "space_group": "P4_12_12", "property": "a dopant's or impurity's charge states, levels and formation energy", "of": {"defect": "C on O's site"}, "series": ["Guests on O's site in TeO2 (P4_12_12)", "C on O's site in different crystals"], "results": {"r²SCAN": {"method": {"name": "r²SCAN supercell at one k-point, searched from several starting structures in PBEsol, corrected for its size, and set against HSE06's band edges", "program": "VASP 6.6.1 for the supercells and the alignment of the band edges, and our DFT code for the host's permittivities, gap in HSE06 and competing phases, with our own scripts for the search, the relaxations and the size correction", "known_error": "As it's run here, against 16 measured levels of s and p elements on a site (12 in Si or Ge), this method was 0.09 eV off on average, or 7% of the gap (34% at worst), where guessing mid-gap is 31% off. That passed our mark. It gave no value for 2 more. The tests of the method as it's run here weren't blind: the calculation, and our rules for which values count, were refined after results on those cases had been seen, though nothing was fitted to them. Formation energies were checked only for 8 interstitial 3d metals in Si, and were 0.43 eV (16%) from measured ones on average, and mostly too low.", "formation_energies": "They are VASP's, and aren't shifted to our DFT code's, since no repeat in that code gave one. Only one of the host's elements is set by our DFT code's formation energy of the host. VASP's PAW files here are lighter, and on 247 binary compounds such files' formation energies differed from our DFT code's by 2% on average, but by up to 0.6 eV an ion in oxides."}, "values": {"stable_charges": null, "transition_levels": null, "formation_energy_with_fermi_level_at_valence_band_top_eV": null, "formation_energy_with_fermi_level_in_mid_gap_eV": null}}, "HSE06": {"method": {"name": "HSE06 supercell at one k-point, with the atoms relaxed from where r²SCAN left them after a search in PBEsol, and corrected for its size", "program": "Our DFT code, after the semilocal runs in VASP 6.6.1, with our own scripts for the search, the relaxations and the size correction", "known_error": "As it's run here, against 18 measured levels of s and p elements on a site (13 in Si or Ge), this method was 0.08 eV off on average, or 9% of the gap (36% at worst), and mostly too high, where guessing mid-gap is 32% off. That passed our mark. The tests of the method as it's run here weren't blind: the calculation, and our rules for which values count, were refined after results on those cases had been seen, though nothing was fitted to them."}, "values": {"stable_charges": null, "transition_levels": null}}, "DD-RSH-CAM": {"method": {"name": "DD-RSH-CAM supercell at one k-point, with the atoms relaxed from where r²SCAN left them after a search in PBEsol, and corrected for its size", "program": "Our DFT code, after the semilocal runs in VASP 6.6.1, with our own scripts for the search, the relaxations and the size correction", "known_error": "As it's run here, against 16 measured levels of s and p elements on a site (13 in Si or Ge), this method was 0.10 eV off on average, or 10% of the gap (42% at worst), and mostly too high, where guessing mid-gap is 31% off. That passed our mark. It gave no value for 2 more. The tests of the method as it's run here weren't blind: the calculation, and our rules for which values count, were refined after results on those cases had been seen, though nothing was fitted to them."}, "values": {"stable_charges": null, "transition_levels": null}}}, "agreement": "No functional gave this defect settled charges or levels, so there are none to compare.", "explaining_quantities": {"about": "These are for the first supercell, and the charges that came out stable, except those whose energy is only an estimate. Each functional relaxes from the last one's structure, and stops once it's predicted to gain under 8 meV more (16 in r²SCAN, after its first step), so distances may be a few hundredths of an Å off its own minimum, or still the last one's. One k-point can split bonds that should be equal, by as much as 6% for a soft centre in a narrow gap, and so a splitting of that size doesn't show a real distortion. A guest's move off its site may be false too. Orbitals are Kohn–Sham ones at the supercell's one k-point, which misses the band edges, and count from that functional's own valence-band top with no correction for the cell's charge, so they aren't transition levels. The nearest atoms needn't all be bonded.", "host_band_edges_on_r²SCAN's_structure_with_the_mean_potentials_aligned": {"r²SCAN": {"valence_band_top_eV": 0.0, "conduction_band_bottom_eV": 3.41}, "HSE06": {"valence_band_top_eV": -0.56, "conduction_band_bottom_eV": 3.61}}, "r²SCAN": {"moments_and_shares": "within VASP's atomic spheres", "nearest_atoms_of_the_replaced_atom_Å": {"Te": [1.88, 2.12]}, "by_charge": {"+4": {"is_settled": false, "nearest_atoms_Å": {"O": [1.26, 1.31]}, "guest_off_its_site_Å": 1.34, "largest_move_of_a_host_atom_Å": 1.13, "the_cell's_moment_μB": 0, "highest_filled_orbital": {"eV": 0.35, "percent_on_the_guest": 15}, "lowest_empty_orbital": {"eV": 2.92, "percent_on_the_guest": 4}}, "+2": {"is_settled": false, "nearest_atoms_Å": {"O": [1.2], "Te": [2.27]}, "guest_off_its_site_Å": 0.59, "largest_move_of_a_host_atom_Å": 1.57, "the_cell's_moment_μB": 0, "highest_filled_orbital": {"eV": 0.65, "percent_on_the_guest": 6}, "lowest_empty_orbital": {"eV": 2.66, "percent_on_the_guest": 13}}, "-2": {"is_settled": false, "nearest_atoms_Å": {"Te": [2.05, 2.06, 2.07]}, "guest_off_its_site_Å": 0.39, "largest_move_of_a_host_atom_Å": 0.5, "the_cell's_moment_μB": 0, "highest_filled_orbital": {"eV": 0.69, "percent_on_the_guest": 34}, "lowest_empty_orbital": {"eV": 3.32, "percent_on_the_guest": 0}}}}, "HSE06": {"moments_and_shares": "Hirshfeld's and Voronoi's, in our DFT code", "nearest_atoms_of_the_replaced_atom_Å": {"Te": [1.87, 2.11]}, "by_charge": {"+4": {"is_settled": false, "nearest_atoms_Å": {"O": [1.23, 1.3]}, "guest_off_its_site_Å": 1.24, "largest_move_of_a_host_atom_Å": 1.11, "the_cell's_moment_μB": 0, "highest_filled_orbital": {"eV": 0.43, "percent_on_the_guest": 20}, "lowest_empty_orbital": {"eV": 3.82, "percent_on_the_guest": 3}}, "+2": {"is_settled": false, "nearest_atoms_Å": {"O": [1.18], "Te": [2.25]}, "guest_off_its_site_Å": 0.57, "largest_move_of_a_host_atom_Å": 1.6, "the_cell's_moment_μB": 0, "highest_filled_orbital": {"eV": 0.72, "percent_on_the_guest": 13}, "lowest_empty_orbital": {"eV": 3.53, "percent_on_the_guest": 14}}, "0": {"is_settled": false, "nearest_atoms_Å": {"O": [1.21], "Te": [2.18]}, "guest_off_its_site_Å": 0.14, "largest_move_of_a_host_atom_Å": 2.32, "the_cell's_moment_μB": 0, "highest_filled_orbital": {"eV": 1.37, "percent_on_the_guest": 5}, "lowest_empty_orbital": {"eV": 3.97, "percent_on_the_guest": 30}}, "-2": {"is_settled": false, "nearest_atoms_Å": {"Te": [2.04, 2.05, 2.06]}, "guest_off_its_site_Å": 0.4, "largest_move_of_a_host_atom_Å": 0.51, "the_cell's_moment_μB": 0, "highest_filled_orbital": {"eV": 0.72, "percent_on_the_guest": 46}, "lowest_empty_orbital": {"eV": 4.12, "percent_on_the_guest": 2}}}}}, "structure": {"host": {"relaxed_in": "r²SCAN", "relaxed_by": "our DFT code", "cell": {"a": 4.844, "c": 7.703}, "sites": [["Te", "4a", 0.0299, 0.0299, 0], ["O", "8b", 0.1388, 0.2619, 0.1841]], "starting_structure": "a measured one from the Crystallography Open Database"}, "defect_in_r²SCAN": {"supercell_vectors_Å": [[-9.689, 0.0, 0.0], [0.0, -9.689, 0.0], [-4.844, -4.844, 7.703]], "the_16_nearest_atoms_from_the_guest_by_charge_Å": {"+4, not settled": [["O", -0.25, -1.15, 0.44], ["O", -0.47, 0.26, -1.19], ["Te", 0.85, 2.0, 1.11], ["Te", -2.32, -0.74, -1.34], ["O", 2.2, 1.35, -1.26], ["O", 2.03, -1.29, 1.82], ["O", 0.22, 3.09, -0.32], ["O", -0.62, 2.3, 2.25], ["Te", 0.76, -2.86, 1.59], ["O", -2.8, 1.09, -1.55], ["O", -2.87, -1.07, 1.6], ["Te", 1.13, 1.89, -2.73], ["Te", 3.42, -0.28, -0.82], ["Te", -1.82, -0.54, 3.05], ["O", -0.51, -2.27, 2.86], ["O", 1.48, 0.61, 3.56]], "+2, not settled": [["O", -0.69, 0.36, 0.91], ["Te", 2.03, 1.0, -0.15], ["Te", -0.94, -1.49, -1.55], ["O", 0.95, 2.03, -1.35], ["O", 0.63, -2.75, -0.96], ["O", -2.25, 0.13, -1.95], ["O", 2.42, -0.07, -2.07], ["O", 0.06, -1.01, -3.07], ["Te", -1.31, -1.86, 2.42], ["O", 1.89, 2.38, 1.35], ["O", -2.37, -2.34, 0.94], ["O", 2.42, -2.31, 0.94], ["O", 2.01, -0.47, 2.8], ["O", -2.46, 2.54, 0.94], ["Te", 1.33, 0.67, -3.45], ["Te", -0.95, 3.37, -1.56]], "-2, not settled": [["Te", -0.44, -1.01, -1.73], ["Te", -0.51, -1.04, 1.7], ["Te", 1.59, 1.3, 0.22], ["O", -1.95, -1.78, 0.73], ["O", 0.66, 2.02, 1.75], ["O", -1.78, 0.64, -2.21], ["O", 1.12, 2.46, -1.26], ["O", 1.24, -2.4, -1.36], ["O", 0.64, -0.42, -3.12], ["O", 0.52, -2.88, 1.41], ["O", -2.26, 0.22, 2.5], ["Te", -3.1, 1.45, 0.21], ["O", 2.99, -1.78, 0.69], ["O", 2.49, 0.0, 2.61], ["O", -1.8, 3.07, 0.73], ["O", 3.05, 0.49, -2.12]]}}}, "notes": {"on all the methods": ["Charges from +4 to −2 were calculated, in a supercell of 48 atoms whose images lie 9.7 Å apart. There, at one mean-value k-point, away from Γ, VASP relaxed 63 defect structures with PBEsol, and then, with r²SCAN, the best at each charge that the defect held. A relaxation stops, often at its first step in the second functional, once it is predicted to gain under 4 meV more in the first or 8 meV in the second (16 after its first step), and that gain is counted. One that runs out of steps may have up to 50 meV left. The size correction (after Kumagai and Oba) uses a static permittivity of 19 to 24 by axis.", "Every value leaves out spin–orbit coupling, which in r²SCAN narrows the host's gap by 0.09 eV (3%).", "The host was relaxed with its symmetry kept. On a coarser k-mesh that both codes took, VASP's gap with the supercell's PAW files differs from our DFT code's in HSE06 by +0.014 eV (+0.3%), and in DD-RSH-CAM by −0.061 eV (−1.2%). The conduction-band bottom is set by our DFT code's gap, so depths below it from VASP's cells would change by as much against VASP's own.", "DD-RSH-CAM's share of exact exchange comes from the electronic permittivity in r²SCAN, and wasn't made self-consistent. Fitted to the screening in the random-phase approximation on r²SCAN's bands, its inverse range is 1.34 Å⁻¹.", "The search can miss a lower structure. In the quickest 59 settled defects of a random sample, twelve further random starting structures at each charge that they held lowered the least energy at some Fermi level by over 0.1 eV in 8, in r²SCAN's first supercell, and by up to 1.3 eV (26% of that gap). This record's search had no such random structures.", "To scale any error here, 0.1 eV is 2.4% of this crystal's gap in HSE06. The tests and other runs of ours that the methods' notes cite mostly used earlier builds of the programs."], "on r²SCAN": ["The band edges are HSE06's, by our DFT code, 4.2 eV apart, with the top placed by VASP. Aligned by the mean electrostatic potential, HSE06's valence-band top lies 0.56 eV below r²SCAN's, and its conduction-band bottom 0.20 eV above r²SCAN's, whose gap is 3.41 eV with the supercell's settings. Unless it is said below, a deep level stays put while those edges move, so its depth changes by that edge's shift.", "The defect's levels aren't settled, since at a charge of +3 a rearrangement reached the far half of the cell. Started from the same rearrangement, the perfect supercell gains nothing that matters in PBEsol, so the rearrangement is the defect's own, and reaches too far for this cell.", "The study goes on without counting those runs of the defect, so none of the numbers below is settled. As the Fermi level rises through the gap, the defect's charge goes from +4 to +2, then −2. (+4/+2) lies 1.69 eV above the valence-band top and 2.48 eV below the conduction-band bottom. It takes more than one electron at once (negative U), and there the charge +3 lies 0.48 eV higher. (+2/−2) isn't settled: at a charge of +1, the search for a trapped electron found, as its lowest, one that has at most a quarter of its orbital on any one atom, and whose depth this method can't give. Such a carrier can still be a small polaron that one atom shares with its neighbours. By r²SCAN or r²SCAN+rVV10, with the self-interaction taken out, most that we examined had over two thirds of their orbital on seven atoms. Whatever that state's energy, the charges +2 and 0 cross 2.45 eV above the valence-band top and 1.72 eV below the conduction-band bottom. The charge of −2 may not be stable at all, since the state at a charge of +1 may lie lower.", "At a charge of −2, it has 3 Te at 2.06 Å, where O had 2 Te at 1.88 to 2.13 Å, and lies 0.4 Å off the site. At a charge of +2, it has 1 O at 1.20 Å and 1 Te at 2.27 Å, where O had 2 Te at 1.88 to 2.13 Å (of which 1 Te is now 2.35 Å away), and lies 0.6 Å off the site, and one O atom has moved 1.6 Å towards the defect's site. At a charge of +4, it has 2 O at 1.26 to 1.31 Å, where O had 2 Te at 1.88 to 2.13 Å (of which 2 Te are now 2.45 to 2.77 Å away), and lies 1.3 Å off the site, and one Te atom has moved 1.1 Å away from the defect's site.", "Formation energy, not settled: 4.61 eV with the Fermi level in mid-gap (−2.93 eV at the valence-band top and 1.75 eV at the conduction-band bottom), under the conditions of growth that favour the defect most, with chemical potentials, counted from the elements at 0 K, of −0.92 eV for C and −1.59 eV for O, in equilibrium with elemental Te and solid CO₂ from the Materials Project. Where the energy is below zero, the defect would form until it had moved the Fermi level.", "At a charge of +3 the defect can capture a hole from the valence-band top, which frees 2.17 eV. Its luminescence isn't settled, since its levels aren't, so these numbers are only for information. The atoms then move, by 20.2 amu^½ Å in mass-weighted distance, and give 1.74 eV to phonons, so the emission peaks at 0.43 eV. Of that relaxation, 0.42 eV is the correction for the cell's size, mostly for the ions' polarisation beyond it. The motion and its forces are only those within the cell. By the forces that set off that motion, the phonons' mean energy is 40 meV, and so the Huang–Rhys factor is 43. That makes the band 0.62 eV wide at half its height in the cold, and 0.77 eV at 300 K. The two states' parabolas cross 0.03 eV up, which is the classical barrier to capture without light. Any error in HSE06's gap passes into these energies. This capture is at the level (+4/+3), 2.17 eV above the valence-band top and 2.00 eV below the conduction-band bottom. That isn't among the levels above, since the state at a charge of +3 misses being stable by 0.48 eV where it comes nearest. In that state, with one unpaired electron and 44% of the atoms' spin on one Te and one O, it has 1 O at 1.17 Å, where O had 2 Te at 1.88 to 2.13 Å (of which 2 Te are now 2.44 to 2.47 Å away), and lies 0.4 Å off the site, and one O atom has moved 1.8 Å towards the defect's site.", "At a charge of +3 at least one starting structure didn't settle, or moved atoms too far out for this cell, and is left out. The search stops at a charge of +4, though the defect may have more electrons to lose. So a level may be missing, and the formation energy too high where the Fermi level is low. Runs beyond it were made, but some didn't settle or moved atoms too far out for this cell.", "These further numbers aren't settled. A state at a charge of +1 isn't counted, since a carrier might trap itself more deeply. Another state at a charge of +3 isn't counted, since a rearrangement reached the far half of the cell. If they are counted, then by r²SCAN's own states, at +4, +3, +2, +1, 0, −1 and −2, (+2/−2) lies 1.76 eV below the conduction-band bottom, the metastable (+2/+1) lies 1.41 eV below the conduction-band bottom and the uncounted state at a charge of +3 misses being stable by 0.02 eV. At a charge of +1 the search for a trapped electron found one that is bound by 1.69 eV, but only 21% of it lies on its leading atom. The distortion that traps the electron costs 0.73 eV, so that its light would peak at 1.75 eV.", "The chemical potentials rest on energies at 0 K in r²SCAN, by our DFT code, of the elements, the host and any competing phases, each relaxed within its symmetry and searched for lower magnetic states in small cells. Those phases were picked from lists of known and predicted crystals by earlier calculations and learned potentials' estimates, so one may have been missed. Unmeasured cells that seem to be only the host with a little of the guest weren't counted.", "The potentials depend on a compound that is made of molecules, and is counted as a solid at 0 K. If it's a gas in a real growth, the defect's cost could differ by an eV or more.", "Only the nearest neighbours are listed, so longer bonds may be left out."], "on HSE06": ["The defect's levels aren't settled, since at a charge of +3 a rearrangement reached the far half of the cell. Started from the same rearrangement, the perfect supercell gains nothing that matters in PBEsol, so the rearrangement is the defect's own, and reaches too far for this cell. The study goes on without counting those runs of the defect, so none of the numbers below is settled.", "Our DFT code then relaxed the perfect cell and eight of the defect's structures in HSE06, on the same lattice. The perfect cell's atoms moved by up to 0.02 Å, which gained 0.09 eV, and the defect's structures were given the same moves beforehand. The valence-band top and the gap of 4.20 eV are HSE06's by our DFT code for the crystal's own cell, whose atoms were relaxed likewise, but on a k-mesh and with its symmetry kept. That widened the gap by 0.03 eV.", "At each structure's end our DFT code searched for a lower electronic state, with the net spin free. The atoms were held in that search, so it can miss a state that is lower only once they have moved. For the states that count it found none more than 0.03 eV lower.", "As the Fermi level rises through the gap, the defect's charge goes from +4 to +2, then 0, then −2. (+4/+2) lies 1.73 eV above the valence-band top and 2.47 eV below the conduction-band bottom. It takes more than one electron at once (negative U), and there the charge +3 lies 0.58 eV higher. (+2/0) isn't settled: at a charge of +1, the search for a trapped electron found, as its lowest, one that has at most a quarter of its orbital on any one atom, and whose depth this method can't give. Such a carrier can still be a small polaron that one atom shares with its neighbours. By r²SCAN or r²SCAN+rVV10, with the self-interaction taken out, most that we examined had over two thirds of their orbital on seven atoms. Whatever that state's energy, the charges +2 and 0 cross 2.37 eV above the valence-band top and 1.83 eV below the conduction-band bottom. The charge of 0 may not be stable at all, since the state at a charge of +1 may lie lower. (0/−2) lies 2.39 eV above the valence-band top and 1.80 eV below the conduction-band bottom. It takes more than one electron at once (negative U), and there the charge −1 lies 0.74 eV higher.", "Counting from the valence-band top, the study from r²SCAN's energies, in HSE06's gap of 4.17 eV on r²SCAN's structure, has (+4/+2) at 1.69 eV; (+2/−2) unsettled at 2.41 eV.", "At a charge of −2, it has 3 Te at 2.05 Å, where O had 2 Te at 1.87 to 2.12 Å, and lies 0.4 Å off the site. At a charge of 0, it has 1 O at 1.21 Å and 1 Te at 2.26 Å, where O had 2 Te at 1.87 to 2.12 Å (of which 1 Te is now 2.18 Å away), and one O atom has moved 2.3 Å towards the defect's site. At a charge of +2, it has 1 O at 1.18 Å and 1 Te at 2.25 Å, where O had 2 Te at 1.87 to 2.12 Å (of which 1 Te is now 2.32 Å away), and lies 0.6 Å off the site, and one O atom has moved 1.6 Å towards the defect's site. At a charge of +4, it has 2 O at 1.23 to 1.30 Å, where O had 2 Te at 1.87 to 2.12 Å (of which 2 Te are now 2.40 to 2.72 Å away), and lies 1.2 Å off the site, and one Te atom has moved 1.1 Å away from the defect's site.", "The defect's own relaxation in HSE06 gained 0.11 eV at +4, 0.17 eV at +3, 0.08 eV at +2, 0.06 eV at 0, 0.08 eV at −1 and 0.03 eV at −2.", "At a charge of +3 at least one starting structure didn't settle, or moved atoms too far out for this cell, and is left out. The search stops at a charge of +4, though the defect may have more electrons to lose. So a level may be missing where the Fermi level is low. Runs beyond it were made, but some didn't settle or moved atoms too far out for this cell.", "These further numbers aren't settled. Another state at a charge of +3 isn't counted, since a rearrangement reached the far half of the cell before the hybrid's own relaxation. A state at a charge of +1 isn't counted, since a carrier is held only weakly or loosely, and a distortion that wasn't calculated might trap it. If they are counted, then by HSE06's own states, at +4, +3, +2, +1, 0, −1 and −2, (+4/+3) lies 1.69 eV above the valence-band top, (+3/+2) lies 1.76 eV above the valence-band top, the metastable (+2/+1) lies 1.43 eV below the conduction-band bottom and the uncounted state at a charge of +1 misses being stable by 0.40 eV.", "Only the nearest neighbours are listed, so longer bonds may be left out."], "on DD-RSH-CAM": ["The defect's levels aren't settled, since at a charge of +3 a rearrangement reached the far half of the cell. Started from the same rearrangement, the perfect supercell gains nothing that matters in PBEsol, so the rearrangement is the defect's own, and reaches too far for this cell. The study goes on without counting those runs of the defect, so none of the numbers below is settled.", "Our DFT code then relaxed the perfect cell and eight of the defect's structures in DD-RSH-CAM, on the same lattice. The perfect cell's atoms moved by up to 0.05 Å, which gained 0.74 eV, and the defect's structures were given the same moves beforehand. The valence-band top and the gap of 4.97 eV are DD-RSH-CAM's by our DFT code for the crystal's own cell, whose atoms were relaxed likewise, but on a k-mesh and with its symmetry kept. That widened the gap by 0.08 eV. DD-RSH-CAM's share of exact exchange falls from 100% at short range to 20% at long range, which is the inverse of the crystal's electronic permittivity, and is half way between at 0.4 Å.", "At each structure's end our DFT code searched for a lower electronic state, with the net spin free. The atoms were held in that search, so it can miss a state that is lower only once they have moved. For the states that count it found none more than 0.03 eV lower.", "Its levels in DD-RSH-CAM aren't settled, since not every run finished soundly.", "Counting from the valence-band top, the study from r²SCAN's energies, in HSE06's gap of 4.2 eV, has (+4/+2) at 1.69 eV; (+2/−2) unsettled at 2.41 eV. That puts (+4/+2) 2.48 eV below HSE06's conduction-band bottom.", "These further numbers aren't settled. A state at a charge of +4 isn't counted, since in the hybrid even the atoms far from the defect moved a long way. Another state at a charge of +3 isn't counted, since a rearrangement reached the far half of the cell before the hybrid's own relaxation. A state at a charge of +1 isn't counted, since a carrier is held only weakly or loosely, and a distortion that wasn't calculated might trap it. If they are counted, then by DD-RSH-CAM's own states, at +4, +3, +2, +1, 0, −1 and −2, (+4/+2) lies 2.45 eV above the valence-band top, (+2/0) lies 2.22 eV below the conduction-band bottom, (0/−2) lies 2.09 eV below the conduction-band bottom, the uncounted state at a charge of +3 misses being stable by 0.13 eV and the uncounted state at a charge of +1 misses being stable by 0.41 eV."]}, "run_times": ["HSE06 single point, with a search for lower states, in our DFT code (48 atoms): 433 s on 8 vCPUs (Intel Xeon).", "HSE06 relaxation, with a search for lower states, in our DFT code, 10 runs (48 atoms): 136 to 1,822 s each on 8 vCPUs (AMD EPYC, Intel Xeon).", "HSE06 band edges of the host in our DFT code (12 atoms): 13 s on 16 vCPUs (AMD EPYC).", "HSE06 relaxation of the host's own cell in our DFT code (12 atoms): 64 s on 8 vCPUs (Intel Xeon).", "HSE06 band edges of the host in our DFT code (12 atoms): 73 s on 8 vCPUs (Intel Xeon).", "DD-RSH-CAM single point, with a search for lower states, in our DFT code (48 atoms): 391 s on 8 vCPUs (Intel Xeon).", "DD-RSH-CAM relaxation, with a search for lower states, in our DFT code, 9 runs (48 atoms): 320 to 3,373 s each on 8 vCPUs (Intel Xeon).", "DD-RSH-CAM band edges of the host in our DFT code (12 atoms): 32 s on 16 vCPUs (AMD EPYC).", "DD-RSH-CAM relaxation of the host's own cell in our DFT code (12 atoms): 380 s on 8 vCPUs (Intel Xeon).", "DD-RSH-CAM band edges of the host in our DFT code (12 atoms): 66 s on 8 vCPUs (AMD EPYC)."]}